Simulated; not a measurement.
{"formula": "YCu3O2(SeO3)2Cl", "space_group": "Pmmn", "property": "orbital make-up of the electronic states", "method": {"name": "r²SCAN+U (U = 3 eV on Cu), with Löwdin's projections of the states", "program": "our DFT code", "known_error": "In our tests on eleven compounds of Cr to Ni, VASP's U, which acts on other orbitals than our DFT code's, gave the d states 1 to 9 points more of the valence edge, in one made the lowest empty state another band's, and moved the d states' centre up by up to 0.4 eV and the anion's p down by up to 0.6 in the five where those were compared, while another choice of orbitals often changes a share by 10 to 60% of itself."}, "notes": ["Our DFT code projects the states on free atoms' orbitals, made orthogonal by Löwdin's method, and our own script averages over energy, so counts and shares are approximate.", "A shell's centre is the mean energy of the middle 80% of its filled states, over all its element's atoms, and its marks are the means around their 10% and 90% points. Its count includes its share of the bonds, so a formally empty shell has one too.", "What a shell has below the lowest energy that is counted, as in the 2s bands of N, O and F, is left out, so its count can be short.", "Energies are from the valence-band top, and states are counted down to −12 eV. A shell may have gaps between its marks, so its centre is a mean and needn't be a level. Weight in a distant band can pull a mark far out, and the centre too.", "The U lowers the filled states of the shell that it acts on and raises the empty ones, so these figures depend on its size.", "The shares of the highest filled and the lowest empty state are means over any states that are degenerate with them. Those within 0.3 eV can differ, since a flatter band nearby can outweigh that state.", "The rest of the states lies in shells that aren't named, such as most elements' outer s, or in no orbital, as between the atoms. Most metals' empty p shells aren't projected on, so their neighbours' counts and shares take in part of that weight.", "The d shell of Y is wide enough to take in part of the neighbours' states, so its weight in the filled states can be too high.", "These states are calculated without spin–orbit coupling, which would split Se 4p.", "The remaining notes are on the crystal's structure and ground state.", "In our tests on ten oxides and oxychlorides of divalent Cu, the gap in r²SCAN with a U missed measured ones by 0.4 eV on average, and was from 1.0 too narrow to 0.4 too wide.", "r²SCAN+U can choose the wrong magnetic order, or give one to a crystal that really has none."], "caution": "The crystal's structure or ground state is in some doubt; see the notes after the results.", "values": {"filled_shells": {"Y 4d": {"electrons_per_atom": 1.0, "centre_eV": -4.27, "lower_mark_eV": -7.1, "upper_mark_eV": -1.8}, "Cu 3d": {"electrons_per_atom": 9.2, "centre_eV": -3.55, "lower_mark_eV": -5.6, "upper_mark_eV": -1.7}, "Se 4p": {"electrons_per_atom": 2.1, "centre_eV": -5.87, "lower_mark_eV": -7.5, "upper_mark_eV": -2.4}, "Cl 3p": {"electrons_per_atom": 5.7, "centre_eV": -1.03, "lower_mark_eV": -3.0, "upper_mark_eV": -0.4}, "O 2p": {"electrons_per_atom": 4.9, "centre_eV": -3.72, "lower_mark_eV": -7.0, "upper_mark_eV": -1.4}}, "shares_within_0.3_eV_of_the_valence_band_top_percent": {"O 2p": 52, "Cu 3d": 21, "Cl 3p": 21, "Se 4p": 2, "the rest": 4}, "shares_within_0.3_eV_of_the_conduction_band_bottom_percent": {"Cu 3d": 63, "O 2p": 22, "Se 4p": 4, "Y 4d": 1, "Cl 3p": 1, "the rest": 9}, "shares_of_the_highest_filled_state_percent": {"O 2p": 62, "Cu 3d": 24, "Cl 3p": 10, "Se 4p": 1, "the rest": 3}, "shares_of_the_lowest_empty_state_percent": {"Cu 3d": 70, "O 2p": 16, "Se 4p": 2, "Y 4d": 2, "the rest": 10}, "other_spins_edge_below_the_valence_band_top_eV": 0.16, "other_spins_edge_above_the_conduction_band_bottom_eV": 1.41, "top_and_bottom_have_opposite_spins": true}, "structure": {"origin_choice": 2, "cell": {"a": 6.296, "b": 9.466, "c": 7.001}, "sites": [["Y", "2a", 0.25, 0.25, 0.264], ["Cu", "2a", 0.25, 0.25, 0.7951], ["Cu", "4c", 0, 0, 0], ["Se", "4e", 0.25, 0.56, 0.5908], ["Cl", "2b", 0.25, 0.75, 0.1416], ["O", "4e", 0.25, 0.1115, 0.9959], ["O", "4e", 0.25, 0.1197, 0.575], ["O", "8g", 0.0386, 0.5878, 0.7387]], "relaxed_in": "r²SCAN+U (U = 3 eV on Cu)", "starting_structure": "a calculated one from the Materials Project"}, "ground_state": {"method": "r²SCAN+U", "program": "our DFT code", "energy_above_hull_meV_per_atom": 0, "magnetic_order": "ferromagnetic", "kind_of_order_is_decided_in_this_method": false}, "notes_on_the_results": {"notes": ["The remaining notes are on the crystal's structure and ground state.", "The magnetic order is undecided, since the lowest states are too close to rank with confidence.", "The gap depends on the order: in r²SCAN+U and on the same k-points, another state, with opposed spins and no net moment, has a gap that is 0.09 eV wider.", "The electrons with a U may settle in several states, and this is the lowest that a search found in this cell."]}, "run_times": {"this_property": ["Our DFT code, r²SCAN+U single point with density of states (30 atoms, 48 k-points, 432-point k-mesh for the density of states, spin-polarised): 2.6 min on 16 vCPUs (AMD EPYC)."]}}